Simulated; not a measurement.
{"formula": "C6H6LiNO4", "space_group": "P2_1/c", "property": "refractive index and optical absorption", "method": {"name": "r²SCAN+rVV10 by independent particles, moved to HSE06's gap, without excitons, local fields, phonons or spin–orbit coupling", "program": "dft", "known_error": "In our tests on 54 crystals with direct gaps over 1.2 eV, it missed the refractive index measured below the gap by 3% on average, while Abbe numbers were about a quarter too high, and absorption near the edge was often only half the measured."}, "notes": ["Local fields would lower the index and the absorption most for light polarised perpendicular to its layers. In our tests on four layered semiconductors, that index less the one within the layers was 0.2 to 0.6 too high, so a large birefringence may be half the real one, and a small one many times too small or of the wrong sign.", "The onsets share the error of HSE06's gap. In our tests on 150 semiconductors to which it gave 1 to 4 eV, HSE06 missed the measured gap by 0.3 eV on average, and was up to about 1 eV too narrow in ionic ones.", "Coordinates of k are in the reciprocal axes of the conventional cell.", "The remaining notes are on the crystal's structure and ground state.", "The gap in r²SCAN+rVV10 is typically 20 to 30% too narrow, by our tests."], "structure": {"cell": {"a": 8.541, "b": 9.93, "c": 7.865, "beta": 89.1}, "sites": [["Li", "4e", 0.0888, 0.1005, 0.0591], ["C", "4e", 0.0506, 0.6518, 0.772], ["C", "4e", 0.1701, 0.6086, 0.8992], ["C", "4e", 0.1883, 0.0268, 0.4401], ["C", "4e", 0.2618, 0.7024, 0.9841], ["C", "4e", 0.2903, 0.0648, 0.5645], ["C", "4e", 0.367, 0.6607, 0.1042], ["O", "4e", 0.0116, 0.2355, 0.2064], ["O", "4e", 0.0201, 0.571, 0.6532], ["O", "4e", 0.3139, 0.1107, 0.0375], ["O", "4e", 0.4735, 0.012, 0.7635], ["N", "4e", 0.3778, 0.5283, 0.1453], ["H", "4e", 0.1204, 0.1044, 0.3779], ["H", "4e", 0.2509, 0.6908, 0.4584], ["H", "4e", 0.3079, 0.168, 0.6039], ["H", "4e", 0.3669, 0.0817, 0.9319], ["H", "4e", 0.383, 0.077, 0.1262], ["H", "4e", 0.4427, 0.7276, 0.1739]], "relaxed_in": "r²SCAN+rVV10", "starting_structure": "a measured one from the Crystallography Open Database"}, "values": {"refractive_index_at_long_wavelengths": 1.77, "electronic_permittivity": 3.13, "refractive_index_at_589_nm": 1.83, "refractive_index_at_589_nm_by_polarisation": {"at 43° from a": 1.5, "along b": 1.86, "at 42° from c": 2.1}, "birefringence_at_long_wavelengths": 0.499, "birefringence_at_589_nm": 0.596, "abbe_number": 15, "onset_of_direct_absorption_at_1_per_μm_eV": 3.95, "onset_above_band_gap_eV": 0.13, "onset_of_direct_absorption_at_10_per_μm_eV": 4.02, "direct_absorption_at_589_nm_per_μm": 0, "efficiency_of_an_ideal_solar_cell_0.5_μm_thick_by_direct_absorption_percent": 0.0}, "ground_state": {"method": "r²SCAN+rVV10", "program": "dft", "energy_above_hull_meV_per_atom": 256, "magnetic_order": "none"}, "notes_on_the_results": {"notes": ["Every transition is moved up by 0.86 eV, which makes the least direct gap 3.95 eV, as in HSE06. The band gap in HSE06 is 3.82 eV, and without phonons nothing is absorbed between the two.", "The transition across r²SCAN+rVV10's least direct gap, at a point near k = (0.3, 0, 0.05), is weak: its Kane energy 2|p|²/m is 0.16 eV, as a mean over polarisations. The first transition at that point whose mean Kane energy is 1 eV or more lies 0.69 eV higher. But absorption is strong just above that gap, so the transition across the least direct gap doesn't describe the edge.", "Some polarisation reaches 1 per μm at 3.95 eV, and at 4.74 eV all of them do, a spread of 0.79 eV. The first polarisation lies along b and the last at 33° from a, 90° apart.", "Up to 11 eV, the mean ε₂, smoothed by 0.1 eV, has 6 peaks, of which the lowest in energy and the most prominent are 4.6 at 4.1 eV, 3.4 at 4.6 eV, 3.8 at 5.7 eV and 1.5 at 8.0 eV."]}, "run_times": {"this_property": ["HSE06 single point with band energies (72 atoms, 16 k-points, bands at 5 k-points): 37 s on 32 vCPUs (AMD EPYC).", "r²SCAN+rVV10 single point with independent-particle optics (72 atoms, 36 k-points, 291 bands, k·p interpolation between the k-points): 60 s on 16 vCPUs (AMD EPYC).", "r²SCAN+rVV10 single point with independent-particle optics (72 atoms, 36 k-points, 1 k-point for the optics, 99 empty bands): 40 s on 16 vCPUs (AMD EPYC).", "Together these used 46 vCPU-minutes."]}}